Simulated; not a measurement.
{"formula": "CuV2S4", "space_group": "Fd-3m", "property": "sound speeds, the Debye temperature, and rough estimates of the thermal conductivity", "method": {"name": "Christoffel's equation for sound, starting from the crystal as relaxed in vdW-DF2", "program": "VASP 6.6.1", "run_in": "vdW-DF2", "by_quantity": ["Debye temperature, longitudinal speed of sound, transverse speed of sound: vdW-DF2, from the elastic constants"], "in_general": "The elastic constants, from strained cells in the ground state's own method, give the speeds and the Debye temperature. Cahill's model gives the conductivity of a glass, and Slack's formula a rough one for the crystal, with no scattering calculated and the anharmonicity guessed from Poisson's ratio. In our test on 51 measured crystals, with r²SCAN's elastic constants, Slack's was typically off by a factor of 2.6, either way. The ground state's own program gives the stresses. Our own scripts fit the elastic constants to them, and apply the published formulas.", "caveats": ["The ground state's runs didn't search the filling of the open d or f shell, so a state of lower energy, perhaps with a gap, may have been missed."]}, "values": {"longitudinal_sound_speed_of_a_polycrystal_in_km/s": 5.08, "shear_sound_speed_of_a_polycrystal_in_km/s": 1.85, "Debye_mean_of_the_sound_speeds_in_km/s": 1.82, "highest_sound_speed_in_any_direction_in_km/s": 5.81, "lowest_sound_speed_in_any_direction_in_km/s": 0.67, "acoustic_impedance_of_a_polycrystal_in_MRayl": 18.9, "Debye_temperature_from_the_elastic_constants_in_K": 204, "least_lattice_thermal_conductivity_at_300_K_by_Cahill's_model_in_W/(m_K)": 0.63, "lattice_thermal_conductivity_at_300_K_by_Slack's_formula_in_W/(m_K)": null}, "structure": {"origin_choice": 2, "cell": {"a": 10.165}, "sites": [["Cu", "8a", 0.125, 0.125, 0.125], ["V", "16d", 0.5, 0.5, 0.5], ["S", "32e", 0.2572, 0.2572, 0.2572]], "relaxed_in": "vdW-DF2", "starting_structure": "a calculated one from the Materials Project"}, "notes_on_the_results": {"notes": ["Sound, from the elastic constants by VASP's vdW-DF2: in a polycrystal 5.08 km/s lengthwise and 1.85 in shear, from a bulk modulus of 79.0 GPa, a shear modulus of 12.7 GPa and a density of 3.71 g/cm³. Its acoustic impedance is 18.9 MRayl.", "The three waves' speeds in km/s are 4.68, 3.06 and 3.06 along a. Over all directions they range from 0.67 to 5.81.", "Debye temperature: 204 K, from a mean speed of 1.82 km/s, which is over the single crystal's directions and weights the slowest waves most.", "Cahill's model gives 0.63 W/(m K) at 300 K for the conductivity that its lattice would have as a glass, which is roughly the least that it could have.", "In vdW-DF2 it is a metal, whose electrons carry and scatter heat, so Slack's estimate is left out."]}, "run_times": {"this_calculation": ["The learned potential PET-OMat, finite-difference Hessian to precondition DFT's relaxation, 3 runs (14 atoms): 9 to 10 s each on 4 vCPUs (Intel Xeon), summing to 28 s.", "VASP, vdW-DF2 relaxation in a fixed cell for the elastic constants, 3 runs (14 atoms, 8×8×8 k-mesh, spin-polarised): from 8.1 min (2 steps) to 50 min (4 steps) on 16 vCPUs, summing to 96 min.", "Together these used 26 vCPU-hours."]}}